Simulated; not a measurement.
{"formula": "Ba8Bi5Sb", "space_group": "I-4", "property": "band gap", "method": {"name": "HSE06, without phonons or spin–orbit coupling", "program": "dft", "known_error": "In our tests HSE06 closed several narrow gaps, of up to 0.3 eV, and an optical one of 0.75 eV. A zero can also be false where the real crystal has a lower symmetry."}, "caution": "The crystal's structure or ground state is in some doubt; see the notes after the results.", "values": {"band_gap_eV": 0.0, "band_gap_with_spin_orbit_eV": null}, "structure": {"cell": {"a": 10.566, "c": 10.569}, "sites": [["Ba", "8g", 0.0728, 0.1796, 0.3015], ["Ba", "8g", 0.073, 0.325, 0.9511], ["Bi", "2a", 0, 0, 0], ["Bi", "8g", 0.1242, 0.2501, 0.6262], ["Sb", "2c", 0, 0.5, 0.25]], "relaxed_in": "r²SCAN+rVV10", "starting_structure": "a calculated one from the Alexandria database"}, "ground_state": {"method": "r²SCAN+rVV10", "program": "dft", "energy_above_hull_meV_per_atom": 23, "band_gap_eV": 0.0, "band_gap_with_spin_orbit_eV": 0.0, "magnetic_order": "none"}, "notes_on_the_results": {"notes": ["HSE06 with spin–orbit coupling wasn't run, since so plain a metal would have no gap with it either.", "The remaining notes are on the crystal's structure and ground state.", "The ground state's Fermi level lies about 0.5 eV below a gap of about 1.1 eV, with 2 holes between them for every 14 atoms.", "Spin–orbit coupling takes the ground state's density of states at the Fermi level from 1.05 to 0.56 per eV per atom. So large a change may come from a sharp peak, and is then unreliable."]}, "run_times": {"this_property": ["HSE06 single point with band energies (14 atoms, 3×3×3 k-mesh, bands at 7 k-points): 74 s on 16 vCPUs (AMD EPYC)."]}}